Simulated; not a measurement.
{"formula": "BaCuCmO2(BO3)", "space_group": "P4bm", "property": "altermagnetism and spin splitting", "method": {"name": "r²SCAN+U (U = 3 eV on Cu)", "program": "dft", "known_error": "Its classing of a given order agreed with a second analysis for all 137 antiferromagnets in our tests, and r²SCAN overstated the largest splitting by 40% in the one metal that we set against photoemission (Yang et al., arXiv:2405.12575)."}, "notes": ["These values belong to the calculated collinear order, which may well not be the real one, and another order would have others.", "The remaining notes are on the crystal's structure and ground state.", "Nearly all the compounds of Cm from which the hull is built are copies of like elements' compounds, so a missing competing phase is likelier than usual.", "In our tests on ten oxides and oxychlorides of divalent Cu, the gap in r²SCAN with a U missed measured ones by 0.4 eV on average, and was from 1.0 too narrow to 0.4 too wide.", "With spin–orbit coupling a gap in r²SCAN+U is usually too narrow, so it needn't be nearer the real one than the gap without.", "r²SCAN+U can choose the wrong magnetic order, or give one to a crystal that really has none."], "structure": {"cell": {"a": 5.519, "c": 7.457}, "sites": [["Ba", "2a", 0, 0, 0], ["Cu", "2b", 0.5, 0, 0.2715], ["Cm", "2a", 0, 0, 0.4938], ["B", "2b", 0.5, 0, 0.7598], ["O", "2b", 0.5, 0, 0.9455], ["O", "4c", 0.1554, 0.6554, 0.6713], ["O", "4c", 0.2526, 0.7526, 0.2898]], "relaxed_in": "r²SCAN+U (U = 3 eV on Cu)", "starting_structure": "a guess, made by putting other elements into another crystal's structure, with its cell estimated from like compounds, by learned potentials and a fit to DFT's volumes"}, "values": {"is_altermagnet": true, "largest_spin_moment_within_a_sphere_μB": 6.52, "wave_type": "d", "mean_splitting_in_the_top_1_eV_of_filled_states_eV": 0.011, "mean_splitting_in_the_bottom_1_eV_of_empty_states_eV": 0.009, "largest_splitting_in_those_filled_states_eV": 0.084, "is_clearly_below_other_sorts_of_order": false, "best_other_order_less_best_altermagnet_meV_per_magnetic_atom": 0.0}, "ground_state": {"method": "r²SCAN+U", "program": "dft", "energy_above_hull_meV_per_atom": 0, "magnetic_order": "antiferromagnetic"}, "notes_on_the_results": {"notes": ["In the calculated order, spins are opposed in half of the Cm–Cu pairs at 3.22 Å and in all of the Cm–Cm pairs at 3.90 Å. The real crystal's pattern can be another.", "It is an altermagnet, of d-wave type. No translation or inversion takes one spin's atoms to the other's, but a glide reflection does. So the two spins' bands are split, with a sign that changes across two surfaces through Γ. Of the orders that were searched, the best that isn't an altermagnet lies within 0.5 meV per Cu or Cm atom of it, which is too close to rank. That compares the best order of each sort on the structure and k-points of the search's rougher runs, and so leaves out what each gains by relaxing. The two oppose about the same shares of the near pairs of spins, so a list of orders by those shares may show them as one. An order that alternates from cell to cell is no altermagnet. For each of the 7 distinct ways to double the cell, the one that is most like this order was also run, with no atom moved from this order's own relaxed structure. The lowest of those, which alternates across the (001) planes, lies within 0.5 meV per Cu or Cm atom of it, which is too close to rank. The energy that is given for the best other order counts the lowest of the doubled cells too.", "The splittings leave out spin–orbit coupling, and are between each band and the same band of the other spin at its k-point. A mean splitting is over a mesh of 1,009 k-points that is skewed to keep off the planes where symmetry allows no splitting. The largest splitting found in the top 1 eV of the filled states is 0.084 eV, between −0.69 and −0.60 eV from the valence top, at a point near k = (0.33, 0.2, 0). Bands are paired in order of energy, which understates a splitting where they cross. Here k is in the reciprocal axes of the conventional cell."]}, "run_times": {"this_property": ["r²SCAN+U single point with band energies (18 atoms, 200 k-points, bands at 504 k-points, spin-polarised): 6.6 min on 16 vCPUs (Intel Xeon).", "r²SCAN+U single point, 8 runs (spin-polarised): from 44 s to 7.8 min (both of those: 36 atoms, 64 k-points) on 16 vCPUs, summing to 30 min.", "Together these used 9.8 vCPU-hours."]}}